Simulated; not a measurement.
{"formula": "Sr2Au", "space_group": "Pnma", "property": "optical response and colour of a metal", "method": {"name": "r²SCAN", "program": "dft", "known_error": "In our tests on 21 metals, its reflectance near 633 nm missed the measured one by 4 percentage points in the median, but by 19 to 28 in copper, TiN and AuAl₂, and in an earlier test by 38 in VN."}, "notes": ["The spectrum is that of independent particles, without local fields or spin–orbit coupling. The free electrons' damping isn't calculated, but taken as 0.1 eV. The transitions between bands are smeared by 0.1 eV, and their lifetimes, which would smooth peaks and dips, are left out.", "A reflectance is a flat surface's at normal incidence, and the colour is that of its mirror reflection in daylight. They and ε are means over polarisations. The film is free-standing and has that mean ε, and the sunlight is AM1.5G. The sphere is far smaller than the wavelength, and a value for a range is a mean over photon energy.", "r²SCAN puts the filled d bands of Au too high, so any transitions from them begin too low, in a true metal by some tenths of an eV.", "The lowest plasmon is taken as the first energy at which ε₁ rises through zero with an ε₂ under 2, or under 5 if that zero is sharp. The strongest peak of energy loss can lie far higher."], "caution": "The crystal's structure or ground state is in some doubt; see the notes after the results.", "structure": {"cell": {"a": 8.358, "b": 4.95, "c": 10.113}, "sites": [["Sr", "4c", 0.0158, 0.25, 0.163], ["Sr", "4c", 0.1432, 0.25, 0.575], ["Au", "4c", 0.2485, 0.25, 0.89]], "relaxed_in": "r²SCAN", "starting_structure": "a calculated one from the Alexandria database"}, "values": {"unscreened_plasma_energy_of_free_electrons_eV": 2.31, "least_unscreened_plasma_energy_over_polarisations_eV": 1.97, "polarisation_of_plasmon_and_onset": "along b", "lowest_plasmon_eV": 3.47, "interband_onset_eV": null, "width_of_clear_window_above_plasmon_eV": 0.0, "reflectance_percent": {"450 nm": 56, "550 nm": 69, "633 nm": 65, "650 nm": 65}, "permittivity_at_633_nm": {"ε1": -9.3, "ε2": 12}, "interband_ε2": {"0.5 eV": 55, "0.75 eV": 32, "1 eV": 22, "1.25 eV": 22, "1.5 eV": 21, "2 eV": 11, "3 eV": 2.9, "5 eV": 4.8}, "plasmonic_quality_−ε1/ε2_at_633_nm": 0.76, "colour_CIELAB": {"L*": 86, "a*": -6, "b*": 9, "C*": 11}, "sunlight_absorbed_by_an_opaque_piece_percent": 38, "daylight_through_a_10_nm_film_percent": 44, "width_of_hyperbolic_range_eV": 0.0, "absorption_of_a_small_sphere_in_water_um2_per_um3": {"400 to 700 nm": 53, "700 to 1350 nm": 6.8}, "mean_interband_ε2_from_800_to_2500_nm": 28}, "ground_state": {"method": "r²SCAN", "program": "dft", "energy_above_hull_meV_per_atom": 38, "magnetic_order": "none"}, "notes_on_the_results": {"notes": ["The free electrons' plasma energy is 2.31 eV (2.0 along a, 2.7 along b and 2.2 along c). The plasmon is given for light polarised along b, where the crystal conducts best. With the transitions between bands, the lowest plasmon lies at 3.47 eV, where that polarisation's ε₁ rises through zero and ε₂, with the free electrons' part, is 1.0. By axis, the lowest plasmons are: 3.71 eV along a, 3.47 eV along b and 3.58 eV along c.", "Up to 8 eV, the mean ε₂ of the transitions between bands has a local peak of 5.4 at 4.8 eV. For light polarised along b, the ε₂ of the transitions between bands is already over 1 at 0.3 eV, the lowest energy that is looked at, so no onset is given. It is over 1 at the plasmon, so no clear window, in which it would stay under 1, opens there.", "At 633 nm, depending on the polarisation, it reflects 64% along a, 70% along b and 62% along c, a contrast of 8 points.", "Between 0.5 and 5 eV, a small sphere of it in water absorbs with its most prominent peak at 3.08 eV, where its cross-section for each volume is 108 μm² per μm³ and ε is −2.2 + 1.8i for the polarisation that absorbs most. The sphere's plasmon needs ε₁ near −3.5 and a small ε₂.", "From 5.01 eV to 5.33 eV, ε₁ is negative for one polarisation and positive for another, and that is the widest of several such stretches. But to count as hyperbolic it has to be larger in size than ε₂ in both, and no such range is 0.05 eV wide. Within that stretch it comes nearest at 5.29 eV, where ε is 0.38 + 4.9i along a, −0.27 + 4.2i along b and 0.01 + 4.8i along c.", "The remaining notes are on the crystal's structure and ground state.", "Another structure of this formula, one built by analogy with a form of SrCaAu, in space group Pbca, lies 38 meV per atom below the crystal."]}, "run_times": {"this_property": ["r²SCAN single point with independent-particle optics (12 atoms, 144 k-points, 72-point k-mesh for the optics, 231 bands, k·p interpolation between the k-points): 3.4 min on 4 vCPUs (Intel Xeon)."]}}